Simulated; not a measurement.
{"formula": "NaZr2VF11", "space_group": "C2/m", "property": "altermagnetism and spin splitting", "method": {"name": "r²SCAN+U (U = 1 eV on V)", "program": "dft", "known_error": "Its classing of a given order agreed with a second analysis for all 137 antiferromagnets in our tests, so it is as sure as the calculated order and structure."}, "notes": ["In the calculated order, spins are opposed in all of the V–V pairs at 5.71 Å and in none at 6.76 Å. The real crystal's pattern can be another.", "The remaining notes are on the crystal's structure and ground state.", "In our tests on five chlorides and bromides, the gap in r²SCAN with a U was up to 1.5 eV too narrow. We have tested no fluoride, whose gap may be several eV too narrow.", "r²SCAN+U can choose the wrong magnetic order, or give one to a crystal that really has none."], "structure": {"cell": {"a": 9.19, "b": 6.764, "c": 7.808, "beta": 116.34}, "sites": [["Na", "2a", 0, 0, 0], ["Zr", "4i", 0.4966, 0, 0.7662], ["V", "2c", 0, 0, 0.5], ["F", "2d", 0, 0.5, 0.5], ["F", "4g", 0, 0.329, 0], ["F", "4i", 0.2511, 0, 0.6479], ["F", "4i", 0.2658, 0, 0.1068], ["F", "8j", 0.0125, 0.2064, 0.3077]], "relaxed_in": "r²SCAN+U (U = 1 eV on V)", "starting_structure": "a calculated one from the Materials Project"}, "values": {"is_altermagnet": false, "largest_spin_moment_within_a_sphere_μB": 2.27}, "ground_state": {"method": "r²SCAN+U", "program": "dft", "energy_above_hull_meV_per_atom": 0, "magnetic_order": "antiferromagnetic"}, "notes_on_the_results": {"notes": ["It isn't an altermagnet, since a translation takes one spin's atoms to the other's, which makes the two spins' bands the same at every k-point. None of the orders that were searched is one."]}}